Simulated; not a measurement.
{"property": "core-level binding energies and their shifts (XPS)", "surface": "dried amorphous SiO₂, with strained, exposed Si and 1.4 free OH per nm²", "species": "BCl3 (boron trichloride), after a reaction on the surface. It is split into BCl2 (bonded to the surface's O) and Cl (bonded to the surface's Si). Within the adsorbate 1 B–Cl bond opened. Within the slab 1 Si–O bond opened.", "series": ["Core levels of the products of the adsorption of chlorinating gases on dried amorphous SiO₂, with strained, exposed Si and 1.4 free OH per nm², changing the gas", "Core levels of the products of the adsorption of BCl3 on amorphous SiO₂, changing how the surface is ended"], "slab": "The slab was cut from a glass that the learned potential PET-MAD-S 1.6 quenched from the melt, and that r²SCAN+rVV10 relaxed to zero stress. Its lower part is held, and the cut bonds there are capped with H or OH. That potential chose which silanols to condense, and annealed the top, and r²SCAN+rVV10 then chose among several forms. Here its cell has 58 O, 29 Si, 8 H, B and 3 Cl in all, on 1.45 nm², which makes 0.69 of the added species per nm². This is one patch of 1.5 nm² of one glass, whose sites differ from each other and from other patches'. It has strained small rings, and hollows about 5 Å deep. Its two silanols are a vicinal pair, with no hydrogen bond. One top Si is strongly flattened, and may be unusually reactive. The clean face is metastable, as a rearranged form of a slab of 95 atoms lies about 2.4 eV lower in r²SCAN+rVV10.", "definition": "A binding energy is the energy that takes one electron out of that atom's core shell, with the other electrons relaxed and the nuclei held, as in the main line of an X-ray photoelectron spectrum (XPS). It counts from the clean face's vacuum level, with the substrate's own lines held where they are on the clean face, as spectra are aligned in practice. A measured spectrum counts from the sample's Fermi level, and so lies several eV lower, so it's the distances between the lines here, the substrate's included, that compare with one. A shift is this line less the other, so that a positive one is a higher binding energy. Its initial-state part is the change in the depth of the shell's Kohn–Sham level without a hole, and its final-state part is the rest, which is negative where the hole is better screened. Satellites, multiplets and vibrations are left out.", "method": "Plane-wave PAW DFT in VASP 6.6.1, in r²SCAN, HSE06 and PBEsol, all on that one structure, with a cutoff of 450 eV, real-space projectors, Gaussian smearing of 0.05 eV, the Γ point, and the Coulomb kernel cut off across the vacuum. The PAW files are O, Si_GW, H, B and Cl_GW. Each energy is the difference of two self-consistent total energies, with and without the hole (ΔSCF). The hole is spherical and has no spin, and the rest of the core is frozen. The runs have no spin. The electron leaves the slab. Our own classical correction turns the thin slab, with a hole in every cell, into a thick solid with one hole. It treats the hole as a charge in a layered dielectric (after Komsa and Pasquarello, Phys. Rev. Lett. 110, 095505, 2013), whose permittivity is the slab's own answer to a field in r²SCAN. With a hole the bands' fillings are held, with few or no empty bands, so VASP's warnings of too few bands and of their order are expected. The energy is minimised until a step gains under 3 meV, or for at most 16 steps (twice, if those still gain over 30), in PBEsol from the ground state's orbitals, and then in each other functional from the last one's. That aims at the state which grows out of the ground state, though where the hole pulls an empty level down, electrons can drift into it. Charges are Bader's, from critic2, and count the hole's own. They're only a rough guide to a shift, since a hole makes its atom's basin swell, and the border between two atoms of one element moves easily. So a species' gain of Bader electrons overstates what the hole draws from the slab, most of all where its atom is bonded to the surface. A bond here is a distance within about 0.4 Å of the sum of two covalent radii.", "scale": "The calculation gives only differences, so each functional is made to match one measured line of each element, which no shift depends on: B 1s at 199.98 eV in BCl3 gas (as given by Beach, 1985); Cl 2p3/2 at 207.39 eV in HCl gas (as given by Beach, 1985); Si 2p3/2 at 107.1 eV in SiH4 gas (our estimate from the 107.3 eV that Ozaki et al., 2016 give for Si 2p, which we take for the doublet's centre); O 1s at 539.9 eV in H2O gas (as given by Ozaki et al., 2016).", "known_errors": "Our lab check was on OH, water and small molecules on oxides, half of them on TiO₂. r²SCAN missed 14 measured shifts between two lines of one element in one sample by 0.30 eV on average, or 11% of their mean size (HSE06 by 0.31 eV and PBEsol by 0.29 eV), and by 1.1 at most, and had the right sign in 14 of the 14 of 0.2 eV or more. It missed 4 distances between lines of unlike elements by 0.34 eV on average, or 0.16% (HSE06 by 0.26 eV and PBEsol by 0.53 eV), and by 0.5 at most. That met our own marks. It had no case like this one, with such a species on this sort of substrate, so these values' errors may be larger. On the molecules by which we chose the PAW files, r²SCAN's shifts differed on average from those of all-electron PySCF, whose whole core relaxes, by 0.10 eV for B (3%; 5 molecules; 0.12 eV in the final-state part alone), 0.09 eV for Cl (3%; 7 molecules; 0.03 eV in the final-state part alone), 0.18 eV for Si (7%; 6 molecules; 0.11 eV in the final-state part alone) and 0.03 eV for O (2%; 8 molecules; 0.05 eV in the final-state part alone). In tests on a few insulators and semiconductors, a line moved by 0.03 eV on average and 0.16 at most with the holes twice as far apart, at the same coverage (21 holes, in PBEsol); by 0.03 eV on average and 0.10 at most with a thicker slab (9 holes, in PBEsol); by 0.01 eV on average and 0.08 at most with a finer k-mesh (15 holes, in PBEsol); by 0.03 eV on average and 0.13 at most with a cutoff of 600 eV and exact projectors (9 holes, in r²SCAN). Between our thin slabs of one compound, the distance of the substrate's own lines from each other varies by up to about 0.4 eV (0.7 in SrTiO₃). No shift of a surface species from a free molecule was checked against measurements, and such a one also has the error of the face's vacuum level. The lines are for this coverage, and include the field of the species in the other cells. In three PBEsol tests outside metals, a quarter of the coverage moved a line by 0.14 to 0.37 eV, or 14 to 27% of the species' change to the vacuum level. A line also depends on its structure: bonds 0.02 Å shorter moved one molecule's Hf 4f by 0.22 eV.", "substrate": {"about": "Its own lines are of a hole on one atom near the clean slab's middle, which is only 5 Å under its outermost atoms, moved by their initial-state shifts to the mean of that element's atoms there.", "binding_energy_eV": {"Si 2p3/2": {"r²SCAN": 108.81, "HSE06": 108.85, "PBEsol": 108.57}, "O 1s": {"r²SCAN": 538.17, "HSE06": 538.16, "PBEsol": 538.18}}, "standard_deviation_of_those_atoms'_levels_in_r²SCAN_eV": {"Si": 0.18, "O": 0.16}, "electronic_permittivity_in_the_slab's_middle_in_r²SCAN": 2.3, "change_of_the_vacuum_level_from_the_clean_face's_in_r²SCAN_eV": 0.13}, "lines": [{"line": "B 1s", "atom": "B1", "which_is": "B in BCl2, bonded to 2 Cl, and to O of the surface", "atoms_like_it_with_itself": 1, "bond_lengths_ang": {"Cl": [1.75, 1.77], "surface O": [1.33]}, "height_over_the_clean_face's_outermost_heavy_atom_ang": 0.1, "binding_energy_eV": {"r²SCAN": 199.26, "HSE06": 199.24, "PBEsol": 199.19}, "shifts": [{"from": "free BCl3's B bonded to 3 Cl", "eV": {"r²SCAN": -0.72, "HSE06": -0.74, "PBEsol": -0.79}, "initial-state_part_in_r²SCAN_eV": -0.21, "final-state_part_in_r²SCAN_eV": -0.51}], "in_r²SCAN": {"bader_charge_without_and_with_the_hole_e": [2.18, 1.21], "species'_gain_of_bader_electrons_with_the_hole": 0.46, "correction_for_the_hole's_images_already_included_eV": 2.34}}, {"line": "Cl 2p3/2", "atom": "Cl2", "which_is": "Cl, bonded to Si of the surface", "atoms_like_it_with_itself": 1, "bond_lengths_ang": {"surface Si": [2.03]}, "height_over_the_clean_face's_outermost_heavy_atom_ang": 0.3, "binding_energy_eV": {"r²SCAN": 206.03, "HSE06": 206.04, "PBEsol": 205.99}, "shifts": [{"from": "free BCl3's Cl bonded to B", "eV": {"r²SCAN": -0.85, "HSE06": -0.85, "PBEsol": -0.88}, "initial-state_part_in_r²SCAN_eV": -0.1, "final-state_part_in_r²SCAN_eV": -0.75}], "in_r²SCAN": {"bader_charge_without_and_with_the_hole_e": [-0.75, 0.05], "species'_gain_of_bader_electrons_with_the_hole": 0.19, "correction_for_the_hole's_images_already_included_eV": 2.29}}, {"line": "Cl 2p3/2", "atom": "Cl3", "which_is": "Cl in BCl2, bonded to B", "atoms_like_it_with_itself": 2, "bond_lengths_ang": {"B": [1.75]}, "height_over_the_clean_face's_outermost_heavy_atom_ang": 1.6, "binding_energy_eV": {"r²SCAN": 206.05, "HSE06": 206.06, "PBEsol": 206.0}, "shifts": [{"from": "free BCl3's Cl bonded to B", "eV": {"r²SCAN": -0.82, "HSE06": -0.83, "PBEsol": -0.87}, "initial-state_part_in_r²SCAN_eV": -0.13, "final-state_part_in_r²SCAN_eV": -0.69}], "in_r²SCAN": {"bader_charge_without_and_with_the_hole_e": [-0.7, 0.07], "species'_gain_of_bader_electrons_with_the_hole": 0.14, "range_of_the_like_atoms'_initial-state_shifts_from_this_one_eV": [0.0, 0.09], "correction_for_the_hole's_images_already_included_eV": 2.43}}, {"line": "Si 2p3/2", "atom": "Si4", "which_is": "surface Si bonded to 3 O, and to Cl of the species", "atoms_like_it_with_itself": 1, "bond_lengths_ang": {"O": [1.61, 1.61, 1.63], "species Cl": [2.03]}, "height_over_the_clean_face's_outermost_heavy_atom_ang": -1.5, "binding_energy_eV": {"r²SCAN": 109.17, "HSE06": 109.22, "PBEsol": 108.92}, "shifts": [{"from": "the substrate's own line", "eV": {"r²SCAN": 0.36, "HSE06": 0.37, "PBEsol": 0.34}, "initial-state_part_in_r²SCAN_eV": 0.45, "final-state_part_in_r²SCAN_eV": -0.09}], "in_r²SCAN": {"bader_charge_without_and_with_the_hole_e": [3.17, 3.25], "correction_for_the_hole's_images_already_included_eV": 2.18}}, {"line": "O 1s", "atom": "O5", "which_is": "surface O bonded to Si, and to B of the species", "atoms_like_it_with_itself": 1, "bond_lengths_ang": {"Si": [1.64], "species B": [1.33]}, "height_over_the_clean_face's_outermost_heavy_atom_ang": -0.9, "binding_energy_eV": {"r²SCAN": 538.67, "HSE06": 538.65, "PBEsol": 538.66}, "shifts": [{"from": "the substrate's own line", "eV": {"r²SCAN": 0.51, "HSE06": 0.49, "PBEsol": 0.49}, "initial-state_part_in_r²SCAN_eV": 0.54, "final-state_part_in_r²SCAN_eV": -0.03}], "in_r²SCAN": {"bader_charge_without_and_with_the_hole_e": [-1.6, -0.91], "correction_for_the_hole's_images_already_included_eV": 2.27}}], "agreement_of_the_functionals": {"shifts_whose_sign_they_agree_on": 5, "shifts_whose_sign_they_disagree_on": 0, "their_mean_span": "0.04 eV, or 6% of the shifts' mean size"}, "clean_face's_top_atoms'_binding_energies_in_r²SCAN_eV": ["O bonded to H and Si, 0.3 Å deep: 538.64", "Si bonded to 4 O, 1.1 Å deep: 109.34", "O bonded to 2 Si, 1.6 Å deep: 537.91"], "structure": {"about": "In Å, with z along the outward normal. The atoms with lines are numbered, and the rest of the species and the slab's nearest atoms follow.", "cell_ang": [[12.048, 0.0, 0.0], [-0.184, 12.041, 0.0], [0.0, 0.0, 22.0]], "atoms": ["B1 0.00 0.00 0.00", "Cl2 3.36 2.65 0.12", "Cl3 -0.02 0.92 1.49", "Si4 2.32 2.43 -1.61", "O5 -0.74 0.32 -1.06", "Cl 1.06 -1.42 -0.10", "O 2.89 3.50 -2.66", "O 0.79 2.86 -1.34", "O 2.52 0.91 -2.14", "Si -1.94 1.31 -1.58", "H -0.44 -3.37 -0.26", "O -3.32 0.60 -1.09", "O -1.89 1.19 -3.23", "O -1.69 2.83 -1.00", "Si 2.59 3.94 -4.19", "Si 3.54 0.14 -3.17", "O 0.21 -0.28 -3.90", "H 3.90 5.70 -0.23", "Si -0.49 3.88 -1.46", "O 4.52 1.28 -3.74", "O 0.19 2.35 -4.11", "Si -0.67 1.00 -4.30", "O -0.59 -4.31 -0.36", "O 1.98 -4.63 -0.99", "O 2.48 2.62 -5.13", "O 4.21 -2.90 -0.74"]}, "run_times": ["the ground state of a slab in VASP, in PBEsol and then r²SCAN and then HSE06, with its answer to a field (99 atoms): 805 s on 16 vCPUs (Intel Xeon).", "a core hole of a slab in VASP, in PBEsol and then r²SCAN and then HSE06, 5 runs (99 atoms): 405 to 490 s each on 16 vCPUs (AMD EPYC, Intel Xeon)."]}